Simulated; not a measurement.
{"property": "XPS core-level shifts at a defect", "host": "monoclinic ZrO₂", "formula": "ZrO2", "space_group": "P2_1/c", "defect": "Sr on a site of Zr next to a vacancy of O", "symbol": "Sr_Zr–v_O(0)", "charge": 0, "series": ["Core-level shifts of Sr in monoclinic ZrO₂", "Core-level shifts of the host's atoms around a guest on a site of Zr next to a vacancy of O in monoclinic ZrO₂"], "method": "Every value is calculated by DFT, and not measured, in the plane-wave PAW program VASP 6.6.1. The cell has 144 sites, on a lattice from r²SCAN in our DFT code, with one mean-value k-point, a cutoff of 410 eV and the PAW files O, Sr_sv and Zr_sv. The start is the lowest state of this charge in an earlier search of many sites, shapes and spins, in r²SCAN and HSE06. Its relaxation is in the meta-GGA r²SCAN, as a closed shell. That state's bonds, charges and core levels are used to choose at most three atoms, within 5.5 Å of the defect. On that structure, r²SCAN, the screened hybrid HSE06 and the GGA PBEsol give each one's binding energy as the difference of two total energies (ΔSCF), without and with a whole core hole. Its electron leaves the cell, the valence electrons relax, and the atoms and the other core electrons are held. The hole has no spin, and there is no spin–orbit coupling. Such an energy holds a constant of the PAW file, so only its shift is given, from a reference in the same supercell. Our own code aligns each cell with the perfect one by its far atoms' core levels, and takes out the potential of a charged defect's images, as Kumagai and Oba's point charges (Phys. Rev. B 89, 195205) in the crystal's calculated static permittivity. Bader charges are from critic2, with the smooth valence density summed in the whole density's basins, so they can differ from all-electron ones. The warm-ups start from neutral atoms' density, which in a charged cell draws a harmless warning from VASP's mixer (BRMIX).", "definitions": "A positive shift is to a higher binding energy. It's that between two peaks of one sample, with one Fermi level, in the limit of few defects. A defect that moves the Fermi level also moves all the peaks together, which isn't counted. A charged defect's own potential is counted, with no screening by free carriers or by a nearby defect of the other sign. The initial-state part is from the Kohn–Sham core level in the ground state, and the screening part is the rest, which is negative where the electrons screen the hole better than at the reference. The final state is the one that an SCF with a closed shell reached, and there are no satellites, widths or intensities. Few atoms lie beside a dilute defect, so a shift doesn't show that its peak could be seen. A small v is a vacancy.", "lab_check": "This method missed its lab check, whose mark was a mean miss of 25%. On 36 shifts of a host's atom with one or two known bonds changed, r²SCAN's mean miss was 0.63 eV, or 56% of the measured shifts' mean size (59% in HSE06 and 52% in PBEsol). Of the 34 that were measured at 0.3 eV or more, it gave 33 the right sign and 1 almost no shift, but it gave the smaller shift of Si–H in silicon the wrong sign. All are lines of O, C, Si, Ge or As, so no metal's line was checked, and none was measured at a lone defect in a bulk crystal. They are of the same bond at a surface, at an interface or in a film, where its strain, screening and charge differ. Our shift was too large in 13 of the 14 where our defect was charged (mostly O–H), and too small in 15 of the 22 where it was neutral. On 6 shifts between two forms of a guest, mostly in heavily doped or implanted samples, r²SCAN's mean miss was 2.55 eV (89%), with every sign right. Most of that miss is from two shifts in SiO₂ between forms of opposite charge, which it made about 2.5 times too large.", "known_error": "In our tests in r²SCAN, a cell about twice as large moved 35 shifts at 16 charged defects by a mean 0.02 eV (1.5% of their mean size) and at most 0.08, and 12 shifts at 6 neutral ones by a mean 0.04 eV (6%) and at most 0.15, at a deep defect in silicon. A cutoff of 600 eV with harder PAW files for the light elements moved 20 shifts by a mean 0.01 eV (0.7%). Like atoms' core levels in the perfect cells differ by up to 0.04 eV, and mostly by under 0.01, so a shift of under 0.1 eV means little. Searching 61 defects again, with three times the random moves, found a lower state at 7 of their 183 stable charges (4%).", "lines": [{"line": "Sr 3d", "atom": "Sr1", "which": "the defect's own Sr", "neighbours_in_r²SCAN": "7 O at 2.28 to 3.07 Å", "Bader_charge_in_r²SCAN_e": 1.59, "against": "the line of Sr_Zr(-2) in the same crystal", "shift_eV": {"r²SCAN": 1.39, "HSE06": 1.43, "PBEsol": 1.32}, "agreement_between_methods": "The three methods agree on the sign. They span 0.11 eV, or 8% of their mean size.", "parts_in_r²SCAN_eV": {"initial_state": 1.36, "screening": 0.03}, "alignment_and_images_included_in_r²SCAN_eV": 0.29, "reference_sites_in_r²SCAN": [{"neighbours": "7 O at 2.28 to 2.47 Å", "Bader_charge_e": 1.58}]}, {"line": "O 1s", "atom": "O3", "which": "the O whose bonds the defect changes most, or one of several such, which is on or near a site of its own, 2.3 Å from the nearest part of the defect", "neighbours_in_r²SCAN": "2 Zr at 1.96 to 2.07 Å and 1 Sr at 2.28 Å", "Bader_charge_in_r²SCAN_e": -1.29, "against": "the line of O on the same kind of site in the perfect crystal", "shift_eV": {"r²SCAN": -0.59, "HSE06": -0.62, "PBEsol": -0.56}, "shift_from_the_mean_line_of_all_its_sites_eV": {"r²SCAN": -0.82, "HSE06": -0.87, "PBEsol": -0.78}, "agreement_between_methods": "The three methods agree on the sign. They span 0.06 eV, or 10% of their mean size.", "parts_in_r²SCAN_eV": {"initial_state": -0.65, "screening": 0.06}, "alignment_and_images_included_in_r²SCAN_eV": -0.08, "reference_sites_in_r²SCAN": [{"share": 0.5, "neighbours": "4 Zr at 2.15 to 2.27 Å", "Bader_charge_e": -1.36, "shift_from_the_mean_eV": 0.22}, {"is_this_atom's": true, "share": 0.5, "neighbours": "3 Zr at 2.05 to 2.16 Å", "Bader_charge_e": -1.3, "shift_from_the_mean_eV": -0.22}]}, {"line": "Zr 3d", "atom": "Zr4", "which": "the Zr whose bonds the defect changes most, or one of several such, which is on or near a site of its own, 2.3 Å from the nearest part of the defect", "neighbours_in_r²SCAN": "6 O at 2.04 to 2.16 Å", "Bader_charge_in_r²SCAN_e": 2.61, "against": "the line of Zr in the perfect crystal", "shift_eV": {"r²SCAN": 0.22, "HSE06": 0.25, "PBEsol": 0.2}, "agreement_between_methods": "The three methods agree on the sign. They span 0.05 eV, or 22% of their mean size.", "parts_in_r²SCAN_eV": {"initial_state": 0.2, "screening": 0.02}, "alignment_and_images_included_in_r²SCAN_eV": -0.08, "reference_sites_in_r²SCAN": [{"neighbours": "7 O at 2.05 to 2.27 Å", "Bader_charge_e": 2.66}]}], "structure_in_r²SCAN": {"shape": "One Sr lies on a 7-fold site of Zr, with 7 O at 2.28 to 3.07 Å. A 3-fold site of O is empty, 1.82 Å from the Sr. The empty site of O is of kind 2 of 2, which has 3 Zr at 2.05 to 2.16 Å in the perfect crystal.", "largest_force_eV_per_Å": 0.04, "triplet_above_the_closed_shell_at_this_structure_and_k_point_eV": 4.17, "nearest_and_most_shifted_atoms": {"columns": "atom, x, y and z (Å from the defect's middle), Bader charge (e), and initial-state shift (eV; O 1s, Sr 3d and Zr 3d) from its own site in the perfect crystal, or for one of the defect's own atoms from its reference", "rows": ["Sr1 0.773 -0.443 0.176 +1.59 +1.36", "O2 -2.743 0.875 -0.964 -1.39 +0.55", "O3 -0.303 -2.323 0.885 -1.29 -0.65", "Zr4 -2.077 2.138 0.631 +2.61 +0.20", "O5 1.796 1.001 1.664 -1.34 -0.41", "Zr6 -1.581 -0.329 -2.286 +2.59 -0.15", "O7 0.089 -1.319 -1.953 -1.29 -0.24", "O8 -1.050 1.045 2.140 -1.35 +0.36", "O9 2.167 1.050 -1.149 -1.34 -0.32", "O10 2.140 -1.748 1.836 -1.35 -0.45", "O11 2.583 -1.806 -0.970 -1.35 -0.49", "O12 -0.200 2.929 0.710 -1.32 +0.27", "O13 -0.361 1.301 -2.706 -1.33 +0.07", "O14 -2.586 -1.784 -0.908 -1.37 +0.07", "O15 -3.554 0.865 1.563 -1.36 +0.08", "Zr16 3.254 1.989 0.529 +2.66 -0.17", "O17 -3.056 3.527 1.766 -1.34 +0.52"]}, "references": {"Sr_Zr(-2)": "One Sr lies on a 7-fold site of Zr, with 7 O at 2.28 to 2.47 Å."}, "primitive_cell_Å": ["5.1534 0.0000 -0.0098", "0.0000 5.2249 0.0000", "-0.8617 0.0000 5.2606"], "supercell_matrix": [[-1, -2, -1], [1, -2, 1], [-2, 1, 1]], "nearest_image_Å": 12.5}, "run_times": ["r²SCAN relaxation in VASP, with core levels and a triplet's single point, 2 runs (143 to 144 atoms): 1,533 to 2,032 s each on 16 vCPUs (AMD EPYC, Intel Xeon).", "r²SCAN relaxation of the perfect cell in VASP, with core levels and Bader charges (144 atoms): 405 s on 16 vCPUs (AMD EPYC).", "r²SCAN single point in VASP, and its Bader charges in critic2, 3 runs (143 to 144 atoms): 172 to 312 s each on 16 vCPUs (AMD EPYC).", "r²SCAN single points without a core hole and with each, in VASP, from a semilocal warm-up, 4 runs (143 to 144 atoms): 569 to 1,256 s each on 16 vCPUs (AMD EPYC, Intel Xeon).", "HSE06 single point without a core hole, in VASP, from a semilocal warm-up, 3 runs (143 to 144 atoms): 1,088 to 1,351 s each on 16 vCPUs (AMD EPYC).", "HSE06 single point with a core hole, in VASP, from a semilocal warm-up, 7 runs (143 to 144 atoms): 794 to 1,271 s each on 16 vCPUs (AMD EPYC, Intel Xeon).", "PBEsol single points without a core hole and with each, in VASP, from a semilocal warm-up, 4 runs (143 to 144 atoms): 239 to 603 s each on 16 vCPUs (AMD EPYC).", "PBEsol single point without a core hole, in VASP, from a semilocal warm-up (144 atoms): 140 s on 16 vCPUs (AMD EPYC)."]}